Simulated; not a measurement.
{"formula": "Cd2SeS", "space_group": "P-4m2", "property": "point defect", "of": {"defect": "Se on S's site"}, "method": {"name": "r²SCAN+rVV10 supercell at one k-point, searched from several starting structures in PBEsol, corrected for its size, and set against HSE06's band edges", "program": "VASP 6.6.1, with our DFT code for the band edges and the permittivity, and pydefect 0.10.1 for the correction"}, "notes": ["Charges from +2 to −2 were calculated, in a supercell of 48 atoms whose images lie 11.2 Å apart. There, at one mean-value k-point, away from Γ, VASP relaxed 16 defect structures with PBEsol, and then, with r²SCAN+rVV10, the best at each charge that the defect held. A relaxation stops, often at its first step in the second functional, once it is predicted to gain under 4 meV more in the first or 8 meV in the second, and that gain is counted. One that runs out of steps may have up to 50 meV left. The size correction (after Kumagai and Oba) uses a static permittivity of 9.4.", "An electron that might trap itself beside it wasn't sought. Only the nearest neighbours are listed, so longer bonds may be left out.", "The remaining notes are on the crystal's structure and ground state.", "The gap in r²SCAN+rVV10 is typically 20 to 30% too narrow, by our tests."], "structure": {"cell": {"a": 4.226, "c": 5.973}, "sites": [["Cd", "2g", 0, 0.5, 0.2621], ["Se", "1a", 0, 0, 0], ["S", "1c", 0.5, 0.5, 0.5]], "relaxed_in": "r²SCAN+rVV10", "starting_structure": "a calculated one from the Open Quantum Materials Database"}, "values": {"host_band_gap_eV": 1.76, "stable_charges": [0], "transition_levels": [], "formation_energy_with_fermi_level_at_valence_band_top_eV": {"+2": 0.94, "0": 0.03}, "formation_energy_with_fermi_level_in_mid_gap_eV": 0.03, "growth_for_these_energies": {"favours_the_defect": "most", "chemical_potentials_from_elements_at_0_K_eV": {"Se": 0.0, "S": -0.12}, "in_equilibrium_with": ["the phases into which the crystal would decompose, in its place", "solid CdS from the Materials Project", "solid CdSe from the Materials Project"]}}, "ground_state": {"method": "r²SCAN+rVV10", "program": "our DFT code", "energy_above_hull_meV_per_atom": 7, "magnetic_order": "none"}, "notes_on_the_results": {"notes": ["Aligned by the mean electrostatic potential, HSE06's valence-band top lies 0.31 eV below r²SCAN+rVV10's, and its conduction-band bottom 0.25 eV above r²SCAN+rVV10's, whose gap is 1.20 eV with the supercell's settings. Unless it is said below, a deep level stays put while those edges move, so its depth changes by that edge's shift.", "The defect is neutral at every Fermi level, with no level in the gap. No positive state was found to be stable in the gap (though the crossing (+2/0) lies only 0.45 eV inside the valence band).", "At a charge of 0, it has 4 Cd at 2.64 Å, where S had 4 Cd at 2.55 Å.", "These energies put the crystal 7 meV per atom above its competing phases of other formulas, which is within the functional's error, so it is taken as level with them, which narrows the chemical potentials' range or fixes them."], "on_the_method": {"known_error": "This sort of defect wasn't checked systematically, but donors' levels deeper than 0.1 eV were 0.4 eV from measured ones on average, and anion vacancies' 0.6 eV; formation energies were 0.5 eV off for Schottky and Frenkel pairs, nearly all in halides, and a like calculation of neutral oxygen vacancies was 0.8 eV off."}}, "run_times": {"this_property": ["Our DFT code, r²SCAN single point, 2 runs (4 atoms): 4 s (96 k-points) and 8 s (392 k-points) on 4 vCPUs (AMD EPYC).", "Our DFT code, r²SCAN single point with band energies, 2 runs (4 atoms, 96 k-points): 6 s (bands at 3 k-points) and 7 s (bands at 78 k-points) on 4 vCPUs (AMD EPYC).", "Our DFT code, HSE06 single point with band energies (4 atoms, 245 k-points, bands at 1 k-point): 75 s on 16 vCPUs (Intel Xeon).", "Our DFT code, r²SCAN single point with band energies (4 atoms, 245 k-points, bands at 4 k-points): 10 s on 4 vCPUs (Intel Xeon).", "Our DFT code, r²SCAN DFPT Γ-point phonons, permittivity and Born charges with their ground state (4 atoms, 216 k-points, 1,000-point k-mesh for the density and further k-points of its own for the field's response): 3.3 min on 4 vCPUs (Intel Xeon).", "pydefect, finite-size charge corrections, 14 runs: 2 to 4 s each on 4 vCPUs, summing to 33 s.", "Its runs, timed or not, include those on the perfect crystal, and any on an element, but not those behind its hull of competing phases."]}}